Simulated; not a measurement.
{"formula": "Sr(ClO3)2", "space_group": "Fdd2", "property": "relaxed structure and formation energy", "method": {"name": "r²SCAN", "program": "dft", "known_error": "On oxides and halides in our tests, it missed measured formation enthalpies by 0.07 eV per atom and volumes by 1% on average. Its competing phases and elements may have used any of our builds. Put on one zero, their energies agreed within 0.13 meV per atom in nine of ten, but about one magnetic run in fifty ended in another state."}, "notes": ["A learned potential took the relaxation's first steps, and DFT finished it. No distortion of lower symmetry was looked for, except any that an order of spins or orbitals brings, so the crystal may be unstable against one.", "The hull is built from a list of measured and predicted phases of these elements, in the same method. Most of those were relaxed by a learned potential and then loosely by DFT, which in a few left the potential's cell as it was.", "A label such as O1 counts that element's sites, in the structure's order.", "The formation energy is relative to fcc Sr (ferromagnetic in r²SCAN, unlike the real metal; the moments lower that metal by about 8 meV per Sr atom), Cl₂ molecules and O₂ molecules.", "The gap in r²SCAN is typically 20 to 30% too narrow, by our tests."], "values": {"formation_energy_eV_per_atom": -0.855, "energy_above_hull_meV_per_atom": 115, "cohesive_energy_eV_per_atom": 3.24, "band_gap_eV": 5.83, "gap_is_direct": false, "least_direct_gap_eV": 5.98, "density_g_per_cm3": 3.11, "volume_Å3_per_atom": 15.08, "magnetic_order": "none", "dimensions_of_bonding": 3, "is_polar": true, "nearest_neighbours_Å": {"Cl–O": 1.47, "Sr–O": 2.57}, "neighbours": {"Sr": "10 O (8 at 2.57 to 2.67 and 2 at 3.13 Å)", "Cl": "3 O (1 at 1.47, 1 at 1.49 and 1 at 1.51 Å)", "O1": "1 Cl at 1.49 Å and 2 Sr at 2.61 and 3.13 Å", "O2": "1 Cl at 1.51 Å and 2 Sr at 2.66 and 2.67 Å", "O3": "1 Cl at 1.47 Å and 1 Sr at 2.57 Å"}, "lowest_mixture_of_other_formulas": [{"formula": "O2", "space_group": "C2/m", "share_of_atoms": 0.667, "formation_energy_eV_per_atom": -0.028, "structure_is_from": "the Materials Project"}, {"formula": "SrCl2", "space_group": "Fm-3m", "share_of_atoms": 0.333, "formation_energy_eV_per_atom": -2.853, "structure_is_from": "the Materials Project"}], "energy_above_that_mixture_meV_per_atom": 115}, "measured": ["Measured: density 3.152 g/cm³ (293 K).", "Measured: density 3.15 g/cm³ (orthorhombic, single crystal).", "Measured: density 3.152 g/cm³ (specific gravity).", "Measured: formation enthalpy -766 kJ/mol (single crystal, 298 K)."], "structure": {"cell": {"a": 11.528, "b": 12.619, "c": 7.466}, "sites": [["Sr", "8a", 0, 0, 0], ["Cl", "16b", 0.0533, 0.2309, 0.6862], ["O", "16b", 0.0116, 0.368, 0.231], ["O", "16b", 0.0407, 0.1927, 0.1297], ["O", "16b", 0.1224, 0.2088, 0.5243]], "relaxed_in": "r²SCAN", "before_relaxation": {"source": "a calculated one from the Materials Project", "space_group": "Fdd2", "cell": {"a": 11.496, "b": 12.555, "c": 7.478}, "sites": [["Sr", "8a", 0, 0, 0], ["Cl", "16b", 0.0537, 0.2303, 0.6847], ["O", "16b", 0.0106, 0.3689, 0.2305], ["O", "16b", 0.0407, 0.1932, 0.1296], ["O", "16b", 0.1217, 0.2079, 0.5224]]}}, "notes_on_the_results": {"notes": ["Through its 10 O, Sr shares edges with 4 Sr and 2 Cl, and corners with 6 Cl. Through its 3 O, Cl shares an edge with 1 Sr, and corners with 3 Sr.", "Another structure of this formula, one built by analogy in space group C2/c, lies 3 meV per atom above the crystal, which counts as a tie, and its volume is about 2% larger.", "The relaxed crystal is itself among the listed phases, one from the Materials Project, and the Materials Project or the COD lists a sample in its space group.", "No moments survive from a start with parallel spins.", "The band gap is indirect, from Γ to a point near k = (0.86, 0, 0). The least direct gap lies at a point near k = (0.67, 0, 0). Here k is in the reciprocal axes of the conventional cell."]}, "run_times": {"relaxation_and_ground_state": ["r²SCAN single point, 2 runs (18 atoms): 15 s (189 k-points) and 23 s (32 k-points, spin-polarised) on 4 vCPUs.", "r²SCAN relaxation (18 atoms, 32 k-points, 6 steps): 4 s on one H100 GPU.", "r²SCAN single point with band energies, 2 runs (18 atoms, 32 k-points): 14 s (bands at 29 k-points) and 25 s (bands at 47 k-points) on 4 vCPUs.", "Together these used 5.1 vCPU-minutes and 4 s of an H100."]}}